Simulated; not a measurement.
{"formula": "Ba2ScSbO6", "space_group": "Fm-3m", "property": "point defect", "of": {"defect": "F on O's site"}, "method": {"name": "r²SCAN supercell at one k-point, searched from several starting structures in PBEsol, relaxed in VASP, given its energies by single points in our DFT code, corrected for its size, and set against HSE06's band edges", "program": "VASP 6.6.1 for the supercells' structures, with our DFT code for their energies, our DFT code for the band edges and the permittivity, and pydefect 0.10.1 for the correction", "known_error": "Twenty donors' levels were 0.15 eV from measured ones on average, but the seven deeper than 0.1 eV were 0.4 off and the worst 1.4; formation energies were 0.5 eV off for Schottky and Frenkel pairs, nearly all in halides, and a like calculation of neutral oxygen vacancies was 0.8 eV off. All those tests but the oxygen vacancies' had VASP's energies for the supercells, and not our DFT code's. The cells weren't relaxed again in our DFT code, which would usually change the energies only slightly. A capture's relaxation and emission peak are more sensitive to that."}, "notes": ["Charges from +1 to −1 were calculated, in a supercell of 60 atoms whose images lie 10.1 Å apart. There, at one mean-value k-point, away from Γ, VASP relaxed nine defect structures with PBEsol, and then, with r²SCAN, the best at each charge that the defect held. A relaxation stops, often at its first step in the second functional, once it is predicted to gain under 4 meV more in the first or 8 meV in the second, and that gain is counted. One that runs out of steps may have up to 50 meV left. The size correction (after Kumagai and Oba) uses a static permittivity of 20.", "The remaining notes are on the crystal's structure and ground state.", "The gap in r²SCAN is typically 20 to 30% too narrow, by our tests."], "caution": "Some of these results are doubtful; see the notes after them.", "values": {"host_band_gap_eV": 5.34, "stable_charges": [1, -1], "transition_levels": [{"charges": "+1/-1", "above_valence_band_eV": 3.95, "below_conduction_band_eV": 1.39}], "formation_energy_with_fermi_level_at_valence_band_top_eV": {"+1": -2.05, "0": 2.14, "-1": 5.86}, "formation_energy_with_fermi_level_in_mid_gap_eV": 0.63, "growth_for_these_energies": {"favours_the_defect": "most", "chemical_potentials_from_elements_at_0_K_eV": {"F": -3.94, "O": -2.34}, "in_equilibrium_with": ["elemental Sb", "solid Sc₂O₃ from the Materials Project", "solid BaF₂ from the Materials Project", "solid Sb₂O₃ from the Materials Project"]}, "capture_of_a_carrier": {"charge_before": -1, "captures": "hole", "zero_phonon_line_eV": 3.72, "relaxation_energy_eV": 1.23, "mean_phonon_energy_meV": 73, "huang_rhys_factor": null, "classical_barrier_to_nonradiative_capture_eV": null, "emission_peak_if_radiative_eV": 2.49, "emission_width_at_300_K_eV": 0.75}}, "structure": {"cell": {"a": 8.221}, "sites": [["Ba", "8c", 0.25, 0.25, 0.25], ["Sc", "4a", 0, 0, 0], ["Sb", "4b", 0.5, 0.5, 0.5], ["O", "24e", 0.257, 0, 0]], "relaxed_in": "r²SCAN", "starting_structure": "a calculated one from the Materials Cloud three-dimensional crystals database, as copied in the data set Massive Atomic Diversity"}, "ground_state": {"method": "r²SCAN", "program": "our DFT code", "energy_above_hull_meV_per_atom": 0, "magnetic_order": "none"}, "notes_on_the_results": {"notes": ["Aligned by the mean electrostatic potential, HSE06's valence-band top lies 0.79 eV below r²SCAN's, and its conduction-band bottom 0.46 eV above r²SCAN's, whose gap is 4.09 eV with the supercell's settings. These values leave out spin–orbit coupling, which hardly changes the ground state's gap. Unless it is said below, a deep level stays put while those edges move, so its depth changes by that edge's shift.", "The formation energies and levels are from single points in our DFT code with r²SCAN, at the same k-point, on the structures that VASP relaxed: the perfect cell's and the defect's at charges of +1, 0 and −1. The elements' energies are our DFT code's too, as the chemical potentials are. The structures, the spins, the orbitals that decide which states count and the relaxation that follows a capture are VASP's. So are r²SCAN's own gap and band edges above, and the energy by which the perfect crystal traps a carrier, which therefore compares only roughly with the energies here.", "The level (+1/−1) takes more than one electron at once (negative U), and there the charge 0 lies 0.23 eV higher.", "At a charge of +1, it has 1 Sb at 2.15 Å, 1 Sc at 2.21 Å and 4 Ba at 2.95 Å, where O had 1 Sb at 2.00 Å, 1 Sc at 2.11 Å and 4 Ba at 2.91 Å. At a charge of −1, it has 1 Sc at 1.96 Å and 4 Ba at 2.89 to 2.92 Å, where O had 1 Sb at 2.00 Å, 1 Sc at 2.11 Å and 4 Ba at 2.91 Å (of which 1 Sb is now 2.48 Å away), and lies 0.4 Å off the site.", "At a charge of −1 the defect can capture a hole from the valence-band top, which frees 3.72 eV. The atoms then move, by 2.0 amu^½ Å in mass-weighted distance, and give 1.23 eV to phonons, so the emission peaks at 2.49 eV. Of that relaxation, 0.35 eV is the correction for the cell's size, mostly for the ions' polarisation beyond it. The motion and its forces are only those within the cell. By the forces that set off that motion, the phonons' mean energy is 73 meV. That makes the band 0.71 eV wide at half its height in the cold, and 0.75 eV at 300 K. The classical barrier to capture and the Huang–Rhys factor are too sensitive to the small forces that were left on the initial structure to be given. Any error in HSE06's gap passes into these energies. This capture is at the level (0/−1), 3.72 eV above the valence-band top and 1.62 eV below the conduction-band bottom. That isn't among the levels above, since the state at a charge of 0 misses being stable by 0.23 eV where it comes nearest. In that state, with one unpaired electron and 31% of the atoms' spin on one Sb, it has 1 Sc at 2.04 Å, 1 Sb at 2.38 Å and 4 Ba at 2.91 Å, where O had 1 Sb at 2.00 Å, 1 Sc at 2.11 Å and 4 Ba at 2.91 Å, and lies 0.3 Å off the site. Stiff modes rule the phonons' mean energy, so a Huang–Rhys factor made from it would be a lower bound. The hole is taken from its band's edge, though by this method it first traps itself in this crystal, by 0.27 eV, which would lower the zero-phonon line by as much. In our tests in GaN, this method's emission peaks were 0.15 to 0.9 eV too low.", "F₂ and O₂ are taken as no richer than at 1000 K and 1 bar, and all else is at 0 K. With the Fermi level less than 2.05 eV above the valence-band top its energy is below zero, so it would form until it had pushed the Fermi level back.", "Only the nearest neighbours are listed, so longer bonds may be left out. HSE06 often makes so wide a gap too narrow, by a few tenths of an eV or, in the widest, by over 2 eV, so levels may lie further from one edge or both than is given, and one just inside the true gap may be missed. The edges' error also passes into the formation energies of charged states, and of those with a shallow or localised carrier."]}, "run_times": {"this_property": ["Our DFT code, HSE06 single point (10 atoms, 4×4×4 k-mesh): 12 s on 16 vCPUs (Intel Xeon).", "Our DFT code, r²SCAN single point with band energies (10 atoms, 5×5×5 k-mesh, bands at 4 k-points): 8 s on 4 vCPUs (Intel Xeon).", "Our DFT code, r²SCAN DFPT Γ-point phonons, permittivity and Born charges with their ground state (10 atoms, 4×4×4 k-mesh, further k-points of its own for the field's response): 37 s on 4 vCPUs (AMD EPYC).", "pydefect, finite-size charge corrections, 9 runs: 2 to 3 s each on 4 vCPUs, summing to 21 s.", "Our DFT code, r²SCAN single point, 4 runs (60 atoms, 1 k-point): from 11 s to 77 s (spin-polarised) on 4 vCPUs (Intel Xeon), summing to 2.9 min.", "Its runs, timed or not, include those on the perfect crystal, and any on an element, but not those behind its hull of competing phases."]}}